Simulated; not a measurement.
{"formula": "CdZn3S4", "space_group": "P-43m", "property": "band gap", "method": {"name": "HSE06, without phonons or spin–orbit coupling, but for the values that name the coupling", "program": "dft", "known_error": "In our tests on 150 semiconductors to which it gave 1 to 4 eV, HSE06 missed the measured gap by 0.3 eV on average, and was up to about 1 eV too narrow in ionic ones."}, "values": {"band_gap_eV": 2.94, "gap_type": "direct", "valence_top_at": "Γ", "conduction_bottom_at": "Γ", "least_direct_gap_eV": 2.94, "band_gap_with_spin_orbit_eV": 2.92}, "measured": ["Measured on Cd0.25Zn0.75S (alloy, P63mc): band gap 3.2 eV (film, optical absorption)."], "structure": {"cell": {"a": 5.511}, "sites": [["Cd", "1a", 0, 0, 0], ["Zn", "3c", 0, 0.5, 0.5], ["S", "4e", 0.2625, 0.2625, 0.2625]], "relaxed_in": "r²SCAN", "starting_structure": "a calculated one from the Materials Project"}, "ground_state": {"method": "r²SCAN", "program": "dft", "energy_above_hull_meV_per_atom": 18, "band_gap_eV": 2.3, "magnetic_order": "none"}, "notes_on_the_results": {"notes": ["The gap with spin–orbit coupling is HSE06's, less the 0.02 eV that the coupling takes from the gap in r²SCAN on this structure."]}, "run_times": {"this_property": ["HSE06 single point with band energies (8 atoms, 54 k-points, bands at 1 k-point): 12 s on 16 vCPUs (AMD EPYC).", "r²SCAN+SOC single point with band energies (8 atoms, 54 k-points, with a search for the band edges): 2.0 min on 16 vCPUs (Intel Xeon).", "Together these used 35 vCPU-minutes.", "Of these, the runs added for a study of the band edges with spin–orbit coupling used 32 vCPU-minutes."]}}